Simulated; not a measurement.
{"formula": "GaF3", "space_group": "R-3c", "property": "relaxed structure and ground state", "method": {"name": "OFR2", "program": "VASP 6.6.1", "in_general": "The crystal is relaxed with density functional theory in VASP, a plane-wave PAW code, using OFR2, a meta-GGA functional that takes the density's Laplacian in place of the orbitals' kinetic energy, with spin. DFT starts from a learned potential's guess (PET-MAD or PET-OMat) where that lies near the starting structure, and from the starting structure too where the guess goes far. A few collinear magnetic orders are tried wherever a moment survives, and the relaxation keeps the starting symmetry unless such an order lowers it. All this is at 0 K, for perfectly ordered crystals, without zero-point energy, spin–orbit coupling, a Hubbard U or long-range dispersion forces. VASP gives the energies, forces and stresses, and our own optimiser moves the atoms and the cell, with the stress corrected for the finite cutoff. In our tests 14 of 17 magnets with up to four atoms gave a result, for 4 to 38 core-hours each, and most larger ones hadn't after three hours on 16 CPUs. Its stress missed its energy's slope by enough to move the volumes of elemental H, Mn and Fe by 4 to 5%, and its forces on Zr were noisy by up to 0.08 eV/Å. Two elements that it doesn't take here converged in it to energies that seem too low by over 0.1 eV per atom, and a compound could do the same.", "caveats": ["In our tests this functional took one or more elements, which it isn't run on, to energies that seem too low by over 0.1 eV per atom. A compound could do the same."]}, "structure": {"cell": {"a": 4.898, "c": 13.138}, "sites": [["Ga", "6b", 0, 0, 0], ["F", "18e", 0.3704, 0, 0.25]], "relaxed_in": "OFR2", "starting_structure": "a measured one from the Crystallography Open Database", "before_relaxation": {"space_group": "R-3c", "cell": {"a": 5.012, "c": 12.99}, "sites": [["Ga", "6b", 0, 0, 0], ["F", "18e", 0.3924, 0, 0.25]]}}, "values": {"volume_Å3_per_atom": 11.37, "density_g_per_cm3": 4.63, "formation_energy_eV_per_atom": -2.599, "band_gap_eV": 5.27, "least_direct_gap_eV": 5.31, "magnetic_order": "none"}, "measured": ["Measured at an unlisted temperature: a = 5.012 Å and c = 12.990 Å (Zeitschrift für Kristallographie - New Crystal Structures 216, 18, 2001; COD 8100893). The relaxed volume is 3.4% smaller. In the measured cell, the relaxed fractional coordinates put every atom within 0.11 Å of its measured place."], "notes_on_the_results": {"notes": ["Relaxed GaF₃: space group R-3c, 8 atoms in the primitive cell, 11.37 Å³ per atom, 4.63 g/cm³", "Neighbours: Ga has 6 F at 1.90 Å [GaF₆ octahedron]. F has 2 Ga at 1.90 Å (141° apart). The shortest Ga–Ga distance is 3.58 Å.", "Formation energy: −2.599 eV per atom, from α-Ga (space group Cmce) and F₂ molecules.", "Magnetism: no moments survive from a start with parallel spins.", "Band gap (OFR2): 5.27 eV, indirect, from a point near k = (0.12, 0.12, 0) to Γ. The least direct gap is 5.31 eV, at Γ. Here k is in the reciprocal axes of the conventional cell."]}, "run_times": {"this_calculation": ["VASP, OFR2 single point, 2 runs (8 atoms): 64 s (4×4×4 k-mesh, spin-polarised, light settings) and 82 s (6×6×6 k-mesh) on 4 vCPUs (AMD EPYC).", "The learned potential PET-OMat, finite-difference Hessian to precondition DFT's relaxation (8 atoms): 11 s on 4 vCPUs (AMD EPYC).", "VASP, OFR2 relaxation (8 atoms, 4×4×4 k-mesh, 3 steps): 2.3 min on 4 vCPUs (AMD EPYC).", "VASP, OFR2 single point with band energies (8 atoms, 100 k-points, bands at 113 k-points): 3.2 min on 4 vCPUs (AMD EPYC).", "Together these used 32 vCPU-minutes."]}}